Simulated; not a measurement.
{"formula": "ZnMnIn2F6", "space_group": "Fm-3m", "property": "effective masses", "method": {"name": "r²SCAN+U without spin–orbit coupling or phonons, as the bare bands' conductivity masses, averaged over each edge's carriers at 300 K", "program": "The DFT code and BoltzTraP2 26.3.1", "known_error": "We have no test on magnets, whose masses depend strongly on the functional and the U."}, "notes": ["The distance to the next band is the least at one k-point, among the states within 0.1 eV of the edge.", "The masses are averaged over magnetic domains.", "Spin–orbit coupling on its heavy atoms can change the masses markedly.", "The moments are held in their order, which a real crystal may have lost at 300 K. Another order, even of nearly the same energy, can halve or double a heavy mass.", "These masses can depend strongly on the U, and with the same U two codes differed by a quarter in one of our tests. Real carriers in such a crystal may hop as small polarons, which are left out.", "The remaining notes are on the crystal's structure and ground state.", "In our tests on five chlorides and bromides, the gap in r²SCAN with a U was up to 1.5 eV too narrow. We have tested no fluoride, whose gap may be several eV too narrow.", "r²SCAN+U can choose the wrong magnetic order, or give one to a crystal that really has none."], "structure": {"cell": {"a": 8.356}, "sites": [["Zn", "4a", 0, 0, 0], ["Mn", "4b", 0.5, 0.5, 0.5], ["In", "8c", 0.25, 0.25, 0.25], ["F", "24e", 0.2451, 0, 0]], "relaxed_in": "r²SCAN+U (U = 1.7 eV on Mn)", "starting_structure": "a calculated one from the Alexandria database"}, "values": {"electron_mass_mₑ": 0.49, "electron_density_of_states_mass_mₑ": 0.5, "effective_density_of_conduction_states_at_300_K_per_cm3": 9e+18, "distance_to_the_next_conduction_band_of_its_spin_eV": 0.19, "hole_mass_mₑ": 1.7, "hole_density_of_states_mass_mₑ": 4.2, "effective_density_of_valence_states_at_300_K_per_cm3": 2.1e+20, "distance_to_the_next_valence_band_of_its_spin_eV": 0.0}, "ground_state": {"method": "r²SCAN+U", "program": "dft", "energy_above_hull_meV_per_atom": 62, "magnetic_order": "antiferromagnetic"}, "notes_on_the_results": {"notes": ["The magnetic cell is twice as large as the crystal's primitive cell. That folds the bands, so the next band can be the same one, brought from another wavevector."]}, "run_times": {"this_property": ["r²SCAN+U single point with band energies, 5 runs (20 atoms, 216 k-points, spin-polarised): from 18 s (bands at 30 k-points) to 50 s (bands at 320 k-points) on 16 vCPUs (AMD EPYC), summing to 3.2 min.", "BoltzTraP2, band interpolation and Boltzmann transport (20 atoms, 14 bands, 417 irreducible k-points): 5 s on 4 vCPUs (AMD EPYC).", "Together these used 52 vCPU-minutes."]}}